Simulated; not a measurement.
{"material": "amorphous Nd₀.₆Hf₀.₄O₁.₇ on GaN", "family": "amorphous insulators on GaN and silicon carbide", "design": {"channel": "GaN", "host": "Nd", "guest": "Hf", "share": 0.4, "nitrogen": 0}, "what": "one cell of amorphous Nd₀.₆Hf₀.₄O₁.₇", "formula": "Hf15Nd22O63", "method": "Quenched from the melt with the learned potential PET-MAD, which also gave the vibrations, and relaxed with its cell in r²SCAN (our DFT code). The gap with vibrations is from one snapshot, so its difference from the gap at rest is noisy. A gap is at Γ. It passes over one filled level for every 20 anions, and up to as many empty ones that are spread over fewer than ten atoms. The optical permittivity is from r²SCAN in VASP.", "check_against_measurements": {"summary": "Barriers for holes were compared with 18 photoemission values from three groups, mostly of simple oxides on GaN. A change of insulator within one group's values was 0.63 eV off, against 1.03 eV for predicting no change, but among the metal oxides alone it was hardly better than predicting no change. Barriers for electrons failed the same check (1.6 eV off, no better than no change), and oxynitrides, the interface's own dipole and the other properties are unchecked.", "properties": {"barrier for holes": {"bar": "missed, with an error in a change of 0.63 eV, where 0.5 was allowed and predicting no change gives 1.03", "least_change_taken_as_resolved": "0.65 eV"}}, "failed": {"barrier for electrons": "an error in a change of 1.63 eV, against a bar of 0.50 and 1.60 for predicting no change"}}, "known_limit": "Against 12 measured cases on GaN and SiC, ten of this method's conduction edges were within about 0.8 eV, as often high as low. MgO's was about 3 eV too low, and that of an oxide of Al and Ti 1.5 eV too high. So a change in the barrier for electrons between insulators was no better than predicting none. Where our DFT code holds a lanthanide's 4f shell in the core, it uses pslibrary's PAW files with an added f projector. That projector was set by agreement with VASP, so a repeat in VASP isn't wholly independent.", "caveats": ["The learned potential treated Nd as La. DFT has Nd with its 4f shell in the core, so the edges leave out any 4f levels.", "By our own rule, a cell is partly crystallised if its cations' strongest Bragg peak is over half a perfect crystal's. Glassy ones have 0.15 to 0.4 of it, and some lie between.", "The hybrid's gaps of these glasses can miss those of real films by about 2 eV either way. Silica's is 9.9 eV against a measured 8.9 (Afanas'ev and Stesmans, 2000), and MgO's barriers on GaN are 2.3 eV for holes and 0.1 for electrons, against a measured 1.2 and 2.8 (Supardan and colleagues, 2019)."], "quench_ps": 13.8, "partly_crystallised": false, "density_g_cm3": 7.482, "optical_permittivity_zz": 3.98, "gap_ev": {"r2scan": 4.203, "hse06": 5.18, "dielectric_dependent_pbe0": 5.931, "dielectric_dependent_pbe0_with_vibrations": 5.669}, "cations": {"Hf": {"anions_around": 5.867, "median_bond_angstrom": 2.082}, "Nd": {"anions_around": 6.636, "median_bond_angstrom": 2.441}}, "largest_force_left_ev_angstrom": 0.036, "structure_from_learned_potential": {"lattice_angstrom": [[11.633, 0.0, 0.0], [0.0, 11.633, 0.0], [0.0, 0.0, 11.633]], "sites_fractional": [["Nd", 0.1721, 0.2947, 0.6807], ["Nd", 0.6245, 0.5022, 0.3395], ["O", 0.1066, 0.8923, 0.2506], ["Hf", 0.4084, 0.0683, 0.1136], ["Hf", 0.1968, 0.1103, 0.8983], ["O", 0.5525, 0.5928, 0.5264], ["Nd", 0.9475, 0.0443, 0.5837], ["Hf", 0.6612, 0.0396, 0.6991], ["O", 0.1053, 0.2659, 0.8769], ["O", 0.4033, 0.7016, 0.2675], ["Nd", 0.0139, 0.7755, 0.0151], ["O", 0.3795, 0.5756, 0.7283], ["O", 0.9292, 0.5161, 0.415], ["Hf", 0.7549, 0.6888, 0.132], ["O", 0.6788, 0.2946, 0.3458], ["O", 0.7274, 0.9824, 0.8455], ["O", 0.4585, 0.4032, 0.4229], ["Nd", 0.9749, 0.4327, 0.8757], ["O", 0.3621, 0.9118, 0.1861], ["O", 0.3805, 0.4256, 0.9087], ["Hf", 0.4284, 0.1438, 0.6517], ["Nd", 0.4083, 0.8435, 0.8655], ["O", 0.9676, 0.8551, 0.8258], ["O", 0.7439, 0.4228, 0.5458], ["O", 0.154, 0.4841, 0.7764], ["O", 0.3111, 0.1822, 0.0145], ["O", 0.5924, 0.1584, 0.5373], ["O", 0.7823, 0.171, 0.672], ["Nd", 0.1463, 0.2635, 0.1377], ["O", 0.822, 0.6927, 0.9708], ["Nd", 0.2396, 0.5632, 0.9697], ["O", 0.2336, 0.9371, 0.8841], ["Hf", 0.5218, 0.8291, 0.2429], ["O", 0.3281, 0.1556, 0.2524], ["Hf", 0.6744, 0.5626, 0.645], ["Nd", 0.3121, 0.5013, 0.3048], ["Nd", 0.6711, 0.0025, 0.0483], ["Nd", 0.9403, 0.0075, 0.2262], ["O", 0.8611, 0.1654, 0.4425], ["Hf", 0.7341, 0.2525, 0.508], ["O", 0.6283, 0.8132, 0.102], ["O", 0.0416, 0.5443, 0.0219], ["Nd", 0.7449, 0.8105, 0.4462], ["Nd", 0.5012, 0.1929, 0.3489], ["Hf", 0.4996, 0.5399, 0.8578], ["Nd", 0.9188, 0.0852, 0.9193], ["O", 0.8044, 0.1282, 0.1249], ["O", 0.839, 0.2885, 0.9325], ["O", 0.1078, 0.1662, 0.5245], ["O", 0.7654, 0.5229, 0.1761], ["O", 0.2762, 0.5395, 0.5337], ["O", 0.996, 0.3726, 0.6103], ["O", 0.9017, 0.7302, 0.2022], ["O", 0.5617, 0.4419, 0.7096], ["O", 0.2072, 0.7357, 0.0712], ["O", 0.4993, 0.9656, 0.6864], ["O", 0.6191, 0.6599, 0.7776], ["Nd", 0.9907, 0.5346, 0.2225], ["Hf", 0.924, 0.5234, 0.5833], ["O", 0.0819, 0.8992, 0.5906], ["O", 0.53, 0.2027, 0.1004], ["Nd", 0.7579, 0.3159, 0.1307], ["O", 0.0535, 0.6369, 0.602], ["O", 0.8822, 0.9294, 0.0458], ["O", 0.5931, 0.4177, 0.9598], ["O", 0.7574, 0.9216, 0.6176], ["Nd", 0.6885, 0.3155, 0.8081], ["O", 0.0717, 0.1468, 0.282], ["O", 0.5509, 0.0136, 0.2185], ["O", 0.658, 0.7034, 0.2893], ["O", 0.8249, 0.5033, 0.7433], ["O", 0.2547, 0.8464, 0.4136], ["O", 0.9115, 0.9111, 0.414], ["O", 0.3788, 0.0663, 0.5013], ["O", 0.0806, 0.0862, 0.0312], ["O", 0.0662, 0.0541, 0.7764], ["O", 0.3728, 0.3064, 0.6202], ["O", 0.7996, 0.6701, 0.5852], ["Hf", 0.2456, 0.7865, 0.2272], ["Nd", 0.4082, 0.8511, 0.5329], ["O", 0.9473, 0.3429, 0.1846], ["O", 0.15, 0.393, 0.3025], ["O", 0.5592, 0.8726, 0.4061], ["O", 0.159, 0.6469, 0.2972], ["Hf", 0.4253, 0.4684, 0.5821], ["O", 0.5594, 0.1716, 0.7683], ["Nd", 0.0639, 0.7704, 0.4372], ["Hf", 0.1269, 0.8758, 0.7567], ["Nd", 0.0098, 0.3015, 0.4032], ["Hf", 0.4455, 0.351, 0.0547], ["O", 0.4753, 0.9847, 0.9777], ["O", 0.5071, 0.4283, 0.1946], ["O", 0.1456, 0.7105, 0.831], ["O", 0.4279, 0.6644, 0.948], ["Hf", 0.2104, 0.6206, 0.6865], ["O", 0.2925, 0.1353, 0.7515], ["O", 0.2901, 0.4158, 0.1154], ["Nd", 0.2115, 0.049, 0.3856], ["Nd", 0.7906, 0.7813, 0.7966], ["O", 0.2777, 0.7944, 0.68]]}, "structure_after_r2scan": {"lattice_angstrom": [[11.774, -0.209, -0.015], [-0.209, 11.213, -0.103], [-0.015, -0.103, 11.533]], "sites_fractional": [["Nd", 0.175, 0.2944, 0.6795], ["Nd", 0.6307, 0.5034, 0.3474], ["O", 0.1159, 0.8944, 0.2515], ["Hf", 0.4034, 0.0682, 0.1073], ["Hf", 0.1686, 0.0989, 0.8972], ["O", 0.564, 0.5995, 0.5263], ["Nd", 0.9382, 0.0457, 0.5805], ["Hf", 0.6534, 0.0496, 0.6983], ["O", 0.0757, 0.2492, 0.8551], ["O", 0.4056, 0.7061, 0.29], ["Nd", 0.026, 0.7559, 0.9952], ["O", 0.3934, 0.5917, 0.7211], ["O", 0.9562, 0.5427, 0.4139], ["Hf", 0.7708, 0.684, 0.1374], ["O", 0.6716, 0.2879, 0.3414], ["O", 0.7224, 0.0096, 0.8518], ["O", 0.4627, 0.3936, 0.4229], ["Nd", 0.9722, 0.4317, 0.8582], ["O", 0.3748, 0.8991, 0.1716], ["O", 0.3899, 0.4308, 0.9064], ["Hf", 0.4179, 0.1381, 0.6657], ["Nd", 0.3707, 0.8431, 0.8573], ["O", 0.9711, 0.7745, 0.7991], ["O", 0.7521, 0.4382, 0.5253], ["O", 0.1648, 0.4786, 0.7769], ["O", 0.2847, 0.1551, 0.0151], ["O", 0.5913, 0.1536, 0.5431], ["O", 0.7745, 0.1916, 0.6785], ["Nd", 0.1596, 0.2457, 0.1575], ["O", 0.8249, 0.6647, 0.9764], ["Nd", 0.2437, 0.5543, 0.9657], ["O", 0.1927, 0.9239, 0.8834], ["Hf", 0.529, 0.8277, 0.2443], ["O", 0.321, 0.1438, 0.2578], ["Hf", 0.6866, 0.5725, 0.6479], ["Nd", 0.3205, 0.5022, 0.3104], ["Nd", 0.658, 0.999, 0.0441], ["Nd", 0.9486, 0.9901, 0.2051], ["O", 0.858, 0.1765, 0.4488], ["Hf", 0.7309, 0.2595, 0.5084], ["O", 0.6428, 0.8099, 0.1047], ["O", 0.0444, 0.5369, 0.0116], ["Nd", 0.7387, 0.8193, 0.4561], ["Nd", 0.4976, 0.1723, 0.3602], ["Hf", 0.5055, 0.5585, 0.8572], ["Nd", 0.9031, 0.1074, 0.9217], ["O", 0.8078, 0.1132, 0.1149], ["O", 0.8338, 0.3042, 0.9445], ["O", 0.1024, 0.1725, 0.5321], ["O", 0.7813, 0.5179, 0.1953], ["O", 0.2856, 0.5291, 0.5307], ["O", 0.0043, 0.3888, 0.6124], ["O", 0.9245, 0.7339, 0.1926], ["O", 0.5691, 0.4463, 0.7084], ["O", 0.2037, 0.7238, 0.0768], ["O", 0.4916, 0.9613, 0.6891], ["O", 0.6336, 0.6734, 0.7821], ["Nd", 0.0083, 0.5317, 0.2153], ["Hf", 0.9323, 0.5407, 0.5803], ["O", 0.0779, 0.9097, 0.5684], ["O", 0.5175, 0.216, 0.0969], ["Nd", 0.7744, 0.3098, 0.148], ["O", 0.0683, 0.6572, 0.6065], ["O", 0.8775, 0.9085, 0.0049], ["O", 0.5985, 0.446, 0.9648], ["O", 0.7597, 0.9342, 0.6259], ["Nd", 0.6827, 0.3277, 0.8207], ["O", 0.0632, 0.1359, 0.294], ["O", 0.5496, 0.0209, 0.2156], ["O", 0.6672, 0.7072, 0.2947], ["O", 0.8211, 0.4944, 0.7384], ["O", 0.2507, 0.8458, 0.414], ["O", 0.9019, 0.9097, 0.3998], ["O", 0.3751, 0.0642, 0.5054], ["O", 0.0591, 0.089, 0.0386], ["O", 0.0252, 0.021, 0.7747], ["O", 0.3711, 0.3053, 0.6302], ["O", 0.8112, 0.6793, 0.5805], ["Hf", 0.2507, 0.7867, 0.2311], ["Nd", 0.4062, 0.8491, 0.5242], ["O", 0.9538, 0.3341, 0.2028], ["O", 0.1573, 0.389, 0.3068], ["O", 0.5613, 0.8876, 0.4061], ["O", 0.1657, 0.6404, 0.2995], ["Hf", 0.4356, 0.4666, 0.5815], ["O", 0.5505, 0.1801, 0.7744], ["Nd", 0.0535, 0.7657, 0.4211], ["Hf", 0.107, 0.8567, 0.7336], ["Nd", 0.0134, 0.3057, 0.409], ["Hf", 0.4583, 0.3769, 0.0613], ["O", 0.4691, 0.9845, 0.9697], ["O", 0.5053, 0.4696, 0.1988], ["O", 0.181, 0.7035, 0.8348], ["O", 0.4241, 0.6763, 0.9486], ["Hf", 0.2229, 0.6167, 0.6807], ["O", 0.2741, 0.1236, 0.754], ["O", 0.2948, 0.4136, 0.1165], ["Nd", 0.1995, 0.0449, 0.4025], ["Nd", 0.7904, 0.8034, 0.8364], ["O", 0.272, 0.8035, 0.6684]]}, "run_times": ["r²SCAN and HSE06 on the channel's crystal in our DFT code (4 atoms): 11 s on 16 vCPUs (Intel Xeon).", "melt, quench and vibrations of the glass with PET-MAD, 6 runs (100 atoms): 715 to 1,890 s each on 4 vCPUs (AMD EPYC, Intel Xeon).", "r²SCAN relaxation of the glass in our DFT code, 6 runs (100 atoms): 227 to 576 s each on 16 vCPUs (AMD EPYC, Intel Xeon).", "levels of the glass in our DFT code, once with HSE06 and twice with dielectric-dependent PBE0, 6 runs (100 atoms): 357 to 734 s each on 16 vCPUs (AMD EPYC, Intel Xeon).", "melt and quench of the insulator on the channel with PET-MAD, 10 runs (277 atoms): 622 to 1,623 s each on 16 vCPUs (AMD EPYC, Intel Xeon).", "r²SCAN relaxation of the stack in our DFT code, 10 runs (367 atoms): 626 to 1,255 s each on 16 vCPUs (AMD EPYC, Intel Xeon)."]}